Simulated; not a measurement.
{"formula": "ScNbRuRh", "space_group": "F-43m", "property": "Mössbauer parameters", "of": {"nucleus": "99Ru"}, "method": {"name": "r²SCAN", "program": "dft", "known_error": "In our tests its isomer shifts missed 11 measured ones by 0.06 mm/s on average, of a range of 1.9."}, "notes": ["The parameters are for atoms at rest. Velocities are for the γ ray of 89.4 keV.", "The isomer shift is against Ru metal, from the density at the nucleus by a straight line that is fitted to the measured shifts of 11 sites. Four of those are complex ions, which we calculated in salts of our own choice."], "structure": {"cell": {"a": 6.358}, "sites": [["Sc", "4a", 0, 0, 0], ["Nb", "4b", 0.5, 0.5, 0.5], ["Ru", "4c", 0.25, 0.25, 0.25], ["Rh", "4d", 0.75, 0.75, 0.75]], "relaxed_in": "r²SCAN", "starting_structure": "a calculated one from the Alexandria database"}, "values": {"sites": {"Ru": {"isomer_shift_mm_per_s": 0.03, "quadrupole_coupling_mm_per_s": 0}}}, "ground_state": {"method": "r²SCAN", "program": "dft", "energy_above_hull_meV_per_atom": 104, "magnetic_order": "none"}, "notes_on_the_results": {"notes": ["By Löwdin's projections, Ru's d orbitals hold 7.44 electrons. These counts move charge from anions to cations, so they compare only between sites with like neighbours, and to about 0.03 electron."]}, "run_times": {"this_property": ["r²SCAN single point with electric field gradients, 2 runs (4 atoms): 22 s (18×18×18 k-mesh) and 47 s (25×25×25 k-mesh) on 4 vCPUs (Intel Xeon).", "r²SCAN single point (4 atoms, 15×15×15 k-mesh): 18 s on 4 vCPUs (Intel Xeon).", "Together these used 5.8 vCPU-minutes."]}}